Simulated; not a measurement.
{"step": "SiH4* → SiH3* + H*", "covered_by": "Cl*, 10 in the cell, or 6.3 a nm²", "face": "PtSi(011)", "about": "Part of a network of reactions for the thermal atomic layer deposition of PtSi on itself. The slab was cut from the crystal at rev-vdW-DF2's lattice (a = 5.657, b = 3.626, c = 5.967 Å), and is 8.2 Å thick, with its lowest 50% of atoms held and Si outermost. In rev-vdW-DF2 it had the lowest surface energy of 37 endings of 9 low-index faces that aren't polar, each in its smallest cell, at chemical potentials midway between those of the film's equilibria with its two neighbouring solids. In rev-vdW-DF2's tests of this slab with Cl, CO and an adatom, a finer k-mesh than the energies' moved an energy of adsorption by up to 0.02 eV (1.4%), and more held layers by 0.11 eV (9.7%), where the percentages are of those energies' mean size.", "method": "Plane-wave PAW DFT in our DFT code. rev-vdW-DF2 made the structures and vibrations, from starts that learned potentials proposed, and r²SCAN+rVV10, optB88-vdW and RPBE are single points on those structures. optB88-vdW is close kin to rev-vdW-DF2, so their agreement shows little. RPBE has no dispersion, so it binds large fragments too weakly, to the slab and to each other. A star marks what is adsorbed. Energies are electronic, with no zero-point energy unless they say so. PET-MAD ran with D3 dispersion. The slab is Pt48Si48, with its lowest 48 atoms held, in a cell of 1.58 nm² by 25 Å, with a dipole correction. Its k-mesh is 2×2 shifted for structures and 2×2 shifted for energies, which are extrapolated from a Gaussian smearing of 0.2 eV. Each energy had a search for lower electronic states. rev-vdW-DF2's also tested for a magnet, and the other methods have spin only where it found one. In a bond or a structure the slab's atoms are marked (s) and the layer's (l), and z is from the slab's highest atom under the layer alone. Atoms count as bonded within 1.22 times the sum of their covalent radii plus 0.1 Å, and hollows of different stacking aren't told apart. Wavenumbers are with the slab held still, so by the reduced mass the stretch of a bond to one of its atoms is too low, by up to about half where that atom is much the lighter. The layer is held still too, so the stretch of a heavy atom's bond to one of its light atoms can be several times too low. The layer's copies are spectators, and whatever the equation names is added to them. Every structure has that same count, which stay whole on the slab but are arranged anew, and its energy is taken against the layer alone, as its own search arranged it, which needn't be the lowest way. What is added can squeeze the spectators into the rest of a small cell, which can cost more than on a wide face at this coverage. Only a metal atom that is added, bare or in a complex, may bond to spectators, and not if one of its ligands is their like. Any other bond to one counts as another species, and so as another step. Whether such a layer would form, or last at a process's temperature, isn't tested here. Each reactant and product is at its lowest found, in a cell of its own with the whole layer. But SiH4* was sought by landing the free molecule, so a lower form may lie behind a barrier. A path may pass through such a form, and the values still count from the given one.", "the_layer_alone_in_rev-vdW-DF2": {"copies_by_their_bonds": {"Cl to 1 Si": 8, "Cl to 1 Pt and 1 Si": 2}}, "search": "The learned potential PET-MAD began 18 scans and 40 guesses with the bonds half made, tried tops in 96 further arrangements of the spectators, and refined the lowest. DFT tried 3 of its lowest paths, and a lower one may exist. Moves between sites, of the spectators too, are taken to be faster than the step.", "known_errors": ["Against 15 barriers of small molecules on Ru, Rh, Ir and NiAl, derived from measurements (three are those of functionals that match molecular beams, one of them RPBE), the mean absolute error was 0.41 eV (46% of the mean size) in rev-vdW-DF2, 0.50 (55%) in r²SCAN+rVV10, 0.35 (39%) in optB88-vdW and 0.16 (18%) in RPBE. On average rev-vdW-DF2 put the 7 from the gas 0.56 eV (77%) too low, the 5 splittings on the surface 0.29 eV (31%) too low and the 3 recombinations 0.28 eV (22%) too high. In rev-vdW-DF2, 29 differences between them of over 0.2 eV (0.87 on average) were 58% off, and 86% had the right sign. So rev-vdW-DF2 missed our pass mark (0.2 eV and 25%, with differences under 50% off and 85% right in sign). RPBE met it. Trends between faces are barely tested. No measured case had a halogen, a precursor or a large ligand, or was on Mo or a silicide.", "That check is of clean faces. Among spectators only two values were checked, water's binding among O on Ru and CO's barrier to burning among O on Rh (with 0.44 of a layer, against the measured 0.5), and the mean absolute error was 0.18 eV (20% of the mean size) in rev-vdW-DF2, 0.33 (37%) in r²SCAN+rVV10, 0.18 (21%) in optB88-vdW and 0.27 (30%) in RPBE. These are too few for a pass.", "A lower arrangement may exist. A fragment that is no step's reactant has seldom had such a start.", "Of 161 random states and tops on covered faces, a search twice as long from another seed found one lower by over 0.1 eV for 29 (18%), by 1.12 eV at most, and only a higher one for 25. It found one for 1 of the 2 that had none.", "In 14 random cases with no spin in the narrower cells, VASP's r²SCAN+rVV10 gave the saddles' heights over their two ends within 0.008 eV of this program's on average (1.0% of their mean size), and 0.04 eV at worst."], "outcome": "The top is a saddle that was converged on DFT's forces, with a negative curvature along its mode. DFT relaxations from its two sides gave the structures before and after it. Those could stop at 0.05 eV/Å, so either may be a shelf and no true minimum.", "top_above_the_reactants_eV": {"covered": {"rev-vdW-DF2": 0.42, "r²SCAN+rVV10": 0.38, "optB88-vdW": 0.5, "RPBE": 0.86, "range": "0.48 eV, 89% of their mean size (0.12 eV without RPBE)"}, "clean": {"rev-vdW-DF2": 0.4, "r²SCAN+rVV10": 0.3, "optB88-vdW": 0.49, "RPBE": 0.53}}, "top_above_the_free_molecule_eV": {"covered": {"rev-vdW-DF2": 0.24, "r²SCAN+rVV10": 0.2, "optB88-vdW": 0.24, "RPBE": 1.08, "range": "0.88 eV, 200% of their mean size (0.04 eV without RPBE)", "signs": "agree"}, "clean": {"rev-vdW-DF2": 0.18, "r²SCAN+rVV10": 0.06, "optB88-vdW": 0.21, "RPBE": 0.65}}, "top_above_the_products_eV": {"covered": {"rev-vdW-DF2": 0.57, "r²SCAN+rVV10": 0.61, "optB88-vdW": 0.58, "RPBE": 0.51, "range": "0.10 eV, 18% of their mean size (0.04 eV without RPBE)"}, "clean": {"rev-vdW-DF2": 1.72, "r²SCAN+rVV10": 1.92, "optB88-vdW": 1.75, "RPBE": 1.84}}, "reaction_energy_eV": {"covered": {"rev-vdW-DF2": -0.15, "r²SCAN+rVV10": -0.23, "optB88-vdW": -0.08, "RPBE": 0.35, "range": "0.58 eV, 286% of their mean size (0.15 eV without RPBE)", "signs": "differ, but only by RPBE's"}, "clean": {"rev-vdW-DF2": -1.32, "r²SCAN+rVV10": -1.63, "optB88-vdW": -1.26, "RPBE": -1.31}}, "rise_of_the_top_from_the_clean_face_eV": {"rev-vdW-DF2": 0.06, "r²SCAN+rVV10": 0.13, "optB88-vdW": 0.03, "RPBE": 0.43, "range": "0.40 eV, 246% of their mean size (0.10 eV without RPBE)", "signs": "too near zero to tell"}, "rates": {"about": "By transition-state theory, at kT/h over the highest in free energy of the top and the two sides, with no tunnelling, diffusion or count of equivalent paths. Where two fragments meet, a constant is per site, and is to be multiplied by both coverages. The adsorbate's atoms vibrate harmonically on a rigid slab, with imaginary modes and those under 50 cm⁻¹ raised to that, which understates the entropy of what is loosely bound. They leave out the layer's own vibrations and the entropy of its arrangements.", "°C": [200, 300, 400], "forward": {"rev-vdW-DF2_zero_point_change_to_the_top_eV": 0.01, "rev-vdW-DF2_prefactor_over_the_top_at_300_°C_per_s": "4.3e+10", "log10_rate_constant_per_s": {"rev-vdW-DF2": [6.1, 6.8, 7.4], "r²SCAN+rVV10": [6.5, 7.2, 7.6], "optB88-vdW": [5.2, 6.1, 6.8], "RPBE": [1.4, 3.0, 4.1], "range": [5.1, 4.2, 3.5], "range_without_RPBE": [1.3, 1.1, 0.8]}}, "backward": {"rev-vdW-DF2_zero_point_change_to_the_top_eV": -0.02, "rev-vdW-DF2_prefactor_over_the_top_at_300_°C_per_s": "5.2e+12", "log10_rate_constant_per_s": {"rev-vdW-DF2": [6.8, 7.9, 8.6], "r²SCAN+rVV10": [6.4, 7.5, 8.3], "optB88-vdW": [6.7, 7.7, 8.5], "RPBE": [7.4, 8.4, 9.0], "range": [1.0, 0.9, 0.7], "range_without_RPBE": [0.4, 0.4, 0.3]}}, "from_the_gas": {"about": "Of an ideal gas that is trapped at every collision, and then either leaves or takes this step, on 15 sites a nm². It assumes a free way to where the path begins, which may be a ready hole in the layer, so the real chance may be orders of magnitude lower.", "collisions_per_site_and_s_at_10_Pa": [14000.0, 13000.0, 12000.0], "log10_chance_per_collision_if_the_way_in_is_free": {"rev-vdW-DF2": [-6.5, -5.9, -5.4], "r²SCAN+rVV10": [-6.0, -5.5, -5.1], "optB88-vdW": [-6.5, -5.9, -5.4], "RPBE": [-15.4, -13.3, -11.7], "range": [9.4, 7.8, 6.6], "range_without_RPBE": [0.5, 0.4, 0.3]}}}, "in_rev-vdW-DF2": {"apart": {"SiH4*": "it lies clear of the slab", "H*": "H to 1 Pt", "SiH3*": "Si to 1 Pt"}, "along_the_path": {"before": {"eV_against_the_top_on_the_structures_mesh": -0.4, "parting_Si1–H5_Å": 1.49, "bonded": "it lies clear of the slab"}, "top": {"eV_against_the_top_on_the_structures_mesh": 0.0, "parting_Si1–H5_Å": 1.7, "bonded": "Si to 1 Pt; H to 1 Pt"}, "after": {"eV_against_the_top_on_the_structures_mesh": -0.23, "parting_Si1–H5_Å": 2.47, "bonded": "Si to 1 Pt; H to 2 Pt"}}, "at_the_top": {"bonds_to_the_slab_Å": {"Si1–Pt(s)": [2.76], "H5–Pt(s)": [1.7]}, "own_bonds_Å": {"Si1–H2": 1.48, "Si1–H3": 1.48, "Si1–H4": 1.49, "Si1–H5": 1.7}, "bader_charge_e": 0.24, "bader_charges_e": {"Si1": 2.48, "H2": -0.63, "H3": -0.64, "H4": -0.61, "H5": -0.37}, "work_function_eV": {"the_layer_alone": 5.53, "with_it": 5.3}, "wavenumbers_cm-1": "92i 128 142 392 442 457 644 813 901 920 1005 1616 2183 2216 2245", "to_the_nearest_spectators_Å": ["H2–Cl(l) 2.92", "H3–Cl(l) 3.11", "Si1–Cl(l) 3.28"], "structure_Å": "Si1 0.00 0.00 1.93; H2 -0.68 1.22 2.41; H3 -0.82 -1.23 2.01; H4 1.31 -0.15 2.62; H5 0.87 -0.05 0.46; Pt(s) -0.07 0.67 -0.75; Cl(l) -1.04 3.82 1.13; Cl(l) -1.93 -4.11 1.64; Cl(l) 1.92 2.65 1.70"}}, "notes": ["The two faces' tops are bound in unlike ways, so their difference includes a change of path.", "In RPBE the reactant lies above the free molecule at this structure, so barriers and rates from that state mean little there."], "notes_on_the_results": {"doubts": ["H*, with the layer, moves an atom of the slab by about 0.88 Å, so it doesn't simply lie on the face as that was cut.", "SiH3*, with the layer, moves an atom of the slab by about 0.88 Å, so it doesn't simply lie on the face as that was cut.", "The top, with the layer, moves an atom of the slab by about 0.76 Å, so it doesn't simply lie on the face as that was cut."]}, "run_times": ["a search for a fragment's layers with the learned potential PET-MAD (120 atoms): 2,849 s on 16 vCPUs (AMD EPYC).", "anneals by molecular dynamics, and relaxations with a learned potential, and not DFT (106 atoms): 111 s on one shared H100.", "relaxations with a learned potential, and not DFT (106 atoms): 1 s on one shared H100.", "rev-vdW-DF2 relaxation of a slab in our DFT code, 5 runs (106 atoms): 118 to 160 s each on 16 vCPUs (AMD EPYC, Intel Xeon).", "rev-vdW-DF2 single point on a slab in our DFT code, with a search for lower electronic states, 3 runs (106 to 111 atoms): 44 to 606 s each on 16 vCPUs (AMD EPYC, Intel Xeon).", "a search for a fragment's poses with the learned potential PET-MAD (101 atoms): 230 s on 16 vCPUs (Intel Xeon).", "a search for a step's saddles with the learned potential PET-MAD, 2 runs (101 to 111 atoms): 1,225 to 1,249 s each on 16 vCPUs (AMD EPYC, Intel Xeon).", "a search for a fragment's poses among spectators with the learned potential PET-MAD (111 atoms): 621 s on 16 vCPUs (Intel Xeon).", "rev-vdW-DF2 search for a saddle and its ends in our DFT code, with the learned potential PET-MAD choosing the steps (111 atoms): 1,312 s on 16 vCPUs (Intel Xeon).", "r²SCAN+rVV10 single point on a slab in our DFT code, with a search for lower electronic states, 2 runs (106 to 111 atoms): 160 to 267 s each on 16 vCPUs (AMD EPYC).", "optB88-vdW single point on a slab in our DFT code, with a search for lower electronic states, 2 runs (106 to 111 atoms): 41 to 69 s each on 16 vCPUs (AMD EPYC).", "RPBE single point on a slab in our DFT code, with a search for lower electronic states, 2 runs (106 to 111 atoms): 41 to 42 s each on 16 vCPUs (AMD EPYC).", "rev-vdW-DF2 force constants of an adsorbate by finite differences in our DFT code (111 atoms): 816 s on 16 vCPUs (Intel Xeon)."]}